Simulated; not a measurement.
{"formula": "Ni12Ge3Sb", "space_group": "P4/mmm", "property": "electric field gradients and quadrupole couplings", "method": {"name": "r²SCAN", "program": "our DFT code", "known_error": "In our tests on 74 crystals, 83 quadrupole couplings of various elements lay typically 10% from the measured ones, and within 25% four times in five, though small ones can be far off."}, "notes": ["The gradients are for atoms at rest. Vzz is the tensor's principal value of largest size. A coupling is the size of eQVzz/h, for the isotope's tabulated quadrupole moment Q (Stone, IAEA, INDC(NDS)-0833, 2021). A site's number counts its element's sites in the structure's order.", "Spin–orbit coupling is left out, which can move the gradients at and beside Sb. In our tests it moved some heavy elements' by next to nothing, and Bi's in Bi₂Se₃ by over half."], "caution": "Some of these results are doubtful; see the notes after them.", "values": {"sites": {"Ni1": {"Vzz_1e21_V_per_m2": -5.35, "asymmetry": 0.0, "isotope": "61Ni", "quadrupole_coupling_size_MHz": 21.0, "highest_NQR_line_MHz": 10.5}, "Ni2": {"Vzz_1e21_V_per_m2": -5.46, "asymmetry": 0.0, "isotope": "61Ni", "quadrupole_coupling_size_MHz": 21.4, "highest_NQR_line_MHz": 10.7}, "Ni3": {"Vzz_1e21_V_per_m2": -5.45, "asymmetry": 0.0, "isotope": "61Ni", "quadrupole_coupling_size_MHz": 21.3, "highest_NQR_line_MHz": 10.7}, "Ni4": {"Vzz_1e21_V_per_m2": -5.23, "asymmetry": 0.11, "isotope": "61Ni", "quadrupole_coupling_size_MHz": 20.5, "highest_NQR_line_MHz": 10.3}, "Ni5": {"Vzz_1e21_V_per_m2": -5.43, "asymmetry": 0.13, "isotope": "61Ni", "quadrupole_coupling_size_MHz": 21.3, "highest_NQR_line_MHz": 10.7}, "Ge1": {"Vzz_1e21_V_per_m2": -0.1, "asymmetry": 0.0, "isotope": "73Ge", "quadrupole_coupling_size_MHz": 0.469, "highest_NQR_line_MHz": 0.078}, "Ge2": {"Vzz_1e21_V_per_m2": -0.58, "asymmetry": 0.0, "isotope": "73Ge", "quadrupole_coupling_size_MHz": 2.75, "highest_NQR_line_MHz": 0.458}, "Sb": {"Vzz_1e21_V_per_m2": 3.51, "asymmetry": 0.0, "Vzz_axis": "along c", "isotope": "121Sb", "quadrupole_coupling_size_MHz": 46.1, "highest_NQR_line_MHz": 13.8}}}, "structure": {"cell": {"a": 3.581, "c": 14.233}, "sites": [["Ni", "1a", 0, 0, 0], ["Ni", "1b", 0, 0, 0.5], ["Ni", "2g", 0, 0, 0.2455], ["Ni", "4i", 0, 0.5, 0.1226], ["Ni", "4i", 0, 0.5, 0.3669], ["Ge", "1c", 0.5, 0.5, 0], ["Ge", "2h", 0.5, 0.5, 0.2434], ["Sb", "1d", 0.5, 0.5, 0.5]], "relaxed_in": "r²SCAN", "starting_structure": "a calculated one from the Alexandria database"}, "ground_state": {"method": "r²SCAN", "program": "our DFT code", "energy_above_hull_meV_per_atom": 13, "magnetic_order": "none"}, "notes_on_the_results": {"notes": ["By Löwdin's projections, Sb's p orbital along the axis of Vzz holds 1.17 electrons, and the two across it 1.19 each on average. These counts move charge from anions to cations, so they compare only between sites with like neighbours, and to about 0.03 electron. In our tests an imbalance of under 0.2 electron followed the gradient poorly.", "The gradient at Ni1, Ni2, Ni3, Ni4 and Ni5 is less sure than the known error says. In our repeats of gradients over 0.3 × 10²¹ V/m² that passed our other checks, our DFT code's and VASP's sizes differed by over a quarter at 17 of 48 sites of Ni and 12 of 44 of Ir, against 4% of all others.", "At Ni1, Ni2, Ni3, Ni4, Ni5, Ge1 and Ge2, a coarser mesh of k-points may change the gradient by up to a quarter, or by 0.04 × 10²¹ V/m² where it is small."]}, "run_times": {"this_property": ["Our DFT code, r²SCAN single point with electric field gradients (16 atoms, 972 k-points): 32 s on 16 vCPUs (Intel Xeon).", "Our DFT code, r²SCAN single point with electric field gradients (16 atoms, 484 k-points): 1.8 min on 4 vCPUs (Intel Xeon).", "Our DFT code, r²SCAN single point (16 atoms, 1,176 k-points): 23 s on 16 vCPUs (AMD EPYC).", "Together these used 22 vCPU-minutes."]}}